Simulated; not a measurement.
{"formula": "LaOCl", "space_group": "P4/nmm", "property": "vacancy", "of": {"defect": "Cl vacancy", "charge": 0}, "method": {"name": "r²SCAN supercell, relaxed in a fixed cell", "program": "dft", "known_error": "In 25 pure metals the vacancy's energy was 0.3 eV from the measured one on average and up to 1.1 eV off, and five vacancies other than O's in compounds with a gap were 0.2 to 1.1 eV too low; no alloy or metallic compound was checked, and of magnetic compounds only two oxides, whose O vacancies were 0.3 and 0.9 eV too high."}, "notes": ["It is in a supercell of 60 atoms that repeats every 11.5 Å.", "In the compound the chemical potential of Cl is at most its element's, and wherever it is lower, the vacancy costs less by as much.", "Only the neutral defect was calculated, though in a crystal with a gap a charged one may cost less.", "The remaining notes are on the crystal's structure and ground state.", "The gap in r²SCAN is typically 20 to 30% too narrow, by our tests."], "structure": {"origin_choice": 2, "cell": {"a": 4.119, "c": 6.947}, "sites": [["La", "2c", 0.25, 0.25, 0.1744], ["O", "2a", 0.75, 0.25, 0], ["Cl", "2c", 0.25, 0.25, 0.6317]], "relaxed_in": "r²SCAN", "starting_structure": "a measured one from the Crystallography Open Database"}, "values": {"formation_energy_with_its_atom_put_in_its_element_eV": 4.65, "the_same_with_no_atom_moved_eV": 4.69, "element_as": "Cl₂ molecules", "change_of_net_moment_muB": 1.0}, "ground_state": {"method": "r²SCAN", "program": "dft", "energy_above_hull_meV_per_atom": 0, "magnetic_order": "none"}, "notes_on_the_results": {"notes": ["Relaxing moves the nearest atoms: 6 La by under 0.01 Å on average; 4 O by 0.01 Å inwards; 4 Cl by 0.09 Å inwards.", "The crystal's gap in r²SCAN is 4.56 eV, and the vacancy leaves 1.0 electrons in it, about 3.7 eV above the valence band.", "A learned potential (PET-OMat) gave DFT its first guess, and found no other low minimum by pushing the atoms around this vacancy."]}, "run_times": {"this_property": ["The learned potential PET-OMat, relaxations of a supercell with a vacancy (59 atoms, 1 defect position): 31 s on 16 vCPUs (AMD EPYC).", "r²SCAN relaxation in a fixed cell, 3 runs (4 k-points): from 17 s (60 atoms, 4 steps) to 48 s (59 atoms, spin-polarised, 4 steps) on 16 vCPUs (Intel Xeon), summing to 92 s.", "r²SCAN single point, 5 runs: from 6 s (6 atoms, 40 k-points) to 1.9 min (59 atoms, 4 k-points, spin-polarised) on 4 vCPUs (Intel Xeon), summing to 5.4 min.", "r²SCAN single point (59 atoms, 16 k-points, spin-polarised): 55 s on 16 vCPUs (Intel Xeon).", "Together these used 69 vCPU-minutes.", "Its runs, timed or not, include those on the perfect crystal, but not any shared ones behind its element's energy."]}}